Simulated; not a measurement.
{"formula": "ScCuGe", "space_group": "P-62m", "property": "Seebeck coefficient against doping and temperature", "of": {"carriers": "electrons"}, "method": {"name": "Boltzmann equation at a constant relaxation time, on HSE06's bands with spin–orbit coupling, as our own script fitted them to its levels and r²SCAN's", "program": "The DFT code and BoltzTraP2 26.3.1", "known_error": "In our tests on five undoped semimetals at 300 K, it had the wrong sign in two, and missed the measured coefficients by 8 to 79 μV/K, while it gave another, Fe₂VAl, a false gap of about 1 eV. In later tests with the DFT code on ScAs and WSi₂, whose bands overlap by over 1 eV, it had the right signs, and missed their small coefficients by up to 7 μV/K. Our only test on a doped crystal whose bands overlap by over 0.1 eV in r²SCAN was Cu₃SbSe₄, which is really a semiconductor, and there it missed measured coefficients by up to 370 μV/K."}, "notes": ["BoltzTraP2 interpolated the bands from 612 k-points that symmetry leaves distinct, and misses further points near the edges by about 1 meV.", "Each mass is that of one parabolic band with as many electrons and the same conductivity or Seebeck coefficient. Those are of the electrons alone, and count the undoped crystal's own among them.", "The values without an axis are for grains of all orientations side by side.", "While one sign of carrier conducts, the coefficient depends on how the relaxation time changes with energy, and not on its length. The second set of values has scattering in proportion to the density of states, which in doped crystals missed measurements by more, nearly always falling short, and sometimes had the wrong sign. Among undoped semimetals it had the measured sign in CoSi, NbP, NbAs, TaAs and ScAs, but on r²SCAN's bands not in Fe₂VAl.", "Doping only moves the Fermi level in the static crystal's bands, which is crude at 10²¹ per cm³. Phonon drag and polarons are left out, and whether the crystal can be so doped or so heated isn't calculated."], "caution": "Some of these results are doubtful; see the notes after them.", "values": {"net_doping_per_cm3": [1e+18, 1e+19, 1e+20, 1e+21], "seebeck_coefficient_microvolt_per_K": {"300 K": [-15, -15, -15, -4], "600 K": [-20, -21, -21, -12], "900 K": [-15, -16, -17, -19]}, "seebeck_coefficient_with_scattering_by_density_of_states_microvolt_per_K": {"300 K": [-12, -12, -11, 0], "600 K": [-14, -14, -14, -3], "900 K": [-9, -9, -9, -5]}, "seebeck_coefficient_by_axis_microvolt_per_K": {"a": {"300 K": [-11, -11, -11, 5], "600 K": [-10, -10, -10, -2], "900 K": [0, 0, -2, -9]}, "c": {"300 K": [-18, -18, -17, -10], "600 K": [-28, -28, -28, -19], "900 K": [-27, -27, -28, -25]}}, "conductivity_over_relaxation_time_1e18_per_ohm_m_s": {"300 K": [69, 69, 71, 86], "600 K": [69, 69, 71, 84], "900 K": [71, 71, 72, 83]}, "conductivity_over_relaxation_time_by_axis_1e18_per_ohm_m_s": {"a": {"300 K": [44, 44, 45, 50], "600 K": [44, 44, 44, 48], "900 K": [45, 45, 45, 48]}, "c": {"300 K": [120, 120, 120, 160], "600 K": [120, 120, 120, 160], "900 K": [120, 120, 130, 150]}}, "undoped_seebeck_coefficient_microvolt_per_K": {"300 K": -15, "600 K": -20, "900 K": -15}, "undoped_seebeck_coefficient_with_scattering_by_density_of_states_microvolt_per_K": {"300 K": -12, "600 K": -14, "900 K": -9}, "undoped_seebeck_coefficient_by_axis_microvolt_per_K": {"a": {"300 K": -11, "600 K": -10, "900 K": 0}, "c": {"300 K": -18, "600 K": -28, "900 K": -27}}, "undoped_conductivity_over_relaxation_time_1e18_per_ohm_m_s": {"300 K": 69, "600 K": 69, "900 K": 71}, "undoped_conductivity_over_relaxation_time_by_axis_1e18_per_ohm_m_s": {"a": {"300 K": 44, "600 K": 44, "900 K": 45}, "c": {"300 K": 120, "600 K": 120, "900 K": 120}}, "undoped_carriers_of_each_sign_per_cm3": {"300 K": 4.8e+20, "600 K": 5.2e+20, "900 K": 5.9e+20}, "fermi_level_above_the_conduction_band_bottom_eV": {"300 K": [0.19, 0.19, 0.2, 0.34], "600 K": [0.19, 0.19, 0.2, 0.33], "900 K": [0.19, 0.19, 0.2, 0.33]}, "conductivity_mass_in_electron_masses": {"300 K": [0.34, 0.34, 0.35, 0.5], "600 K": [0.37, 0.38, 0.39, 0.53], "900 K": [0.43, 0.43, 0.44, 0.57]}, "seebeck_mass_in_electron_masses": {"300 K": [0.85, 0.85, 0.84, 0.53], "600 K": [0.84, 0.84, 0.83, 0.64], "900 K": [0.82, 0.82, 0.81, 0.7]}, "highest_power_factor_over_relaxation_time_1e10_W_per_m_K2_s": {"300 K": 1.6, "600 K": 3.1, "900 K": 3.1}, "doping_at_that_power_factor_per_cm3": {"300 K": 1e+17, "600 K": 1e+20, "900 K": 7e+20}, "seebeck_coefficient_at_that_power_factor_microvolt_per_K": {"300 K": -15, "600 K": -21, "900 K": -20}, "overlap_of_these_bands_eV": 0.68}, "structure": {"cell": {"a": 6.498, "c": 3.962}, "sites": [["Sc", "3f", 0.4279, 0, 0], ["Cu", "3g", 0.7573, 0, 0.5], ["Ge", "1a", 0, 0, 0], ["Ge", "2d", "1/3", "2/3", 0.5]], "relaxed_in": "r²SCAN", "starting_structure": "a calculated one from the Materials Project"}, "ground_state": {"method": "r²SCAN", "program": "dft", "energy_above_hull_meV_per_atom": 0, "magnetic_order": "none"}, "notes_on_the_results": {"notes": ["The bands are r²SCAN's, corrected by a fit to HSE06's own levels at 39 k-points. Near the edges the fit misses a point that is left out of it by about 7 meV, on average.", "The bands have an overlap of 0.68 eV, against an overlap of 0.59 eV in r²SCAN with spin–orbit coupling. A narrow gap or an overlap can change much with the method, and these results with it.", "Within 0.3 eV of their bottom, the conduction bands have minima at a point near k = (0.18, 0.18, 0) (6 valleys). Here k is in the reciprocal axes of the conventional cell. Valleys with a barrier of under 15 meV between them count as one.", "If the real crystal has a gap, even HSE06 may leave it too narrow or closed, since the structure was relaxed without one, which can move the bonds that set it.", "The undoped crystal's own electrons and holes change the coefficient by 10 μV/K or more up to 10²¹ per cm³ at 300 K, up to 10²¹ at 600 K and up to 10²¹ at 900 K, and the second set's often at heavier doping and lower temperature too. Those values hang on the overlap, and on giving electrons and holes the same relaxation time.", "The undoped values hang on the overlap, and the coefficient above all on the assumption that electrons and holes have the same relaxation time.", "The highest power factor is sought among the dopings of 10¹⁷ to 10²¹ per cm³ that give the coefficient the carriers' own sign, and leave the Fermi level within 0.5 eV of the overlap. At 300 K it is still rising at one of those limits. At 300, 600 and 900 K its coefficient is under 100 μV/K in size, so the carriers' own conduction of heat would leave a poor thermoelectric."]}, "run_times": {"this_property": ["r²SCAN+SOC single point with band energies, 12 runs (9 atoms, 539 k-points): from 24 s (bands at 1 k-point) to 45 s (bands at 82 k-points) on 16 vCPUs (AMD EPYC), summing to 7.2 min.", "Gaussian-process model of a hybrid's correction to the bands, 3 runs: 3 to 6 s each on 4 vCPUs (AMD EPYC), summing to 12 s.", "HSE06+SOC single point with band energies, 3 runs (9 atoms, 45 k-points, light settings): from 6.4 min (bands at 9 k-points) to 7.3 min (bands at 12 k-points) on 16 vCPUs (AMD EPYC), summing to 20 min.", "BoltzTraP2, band interpolation and Boltzmann transport (9 atoms, 20 bands, 612 irreducible k-points): 39 s on 4 vCPUs (AMD EPYC).", "BoltzTraP2, band interpolation and search for valleys (9 atoms, 20 bands, 612 irreducible k-points): 30 s on 4 vCPUs (AMD EPYC).", "Together these used 7.5 vCPU-hours."]}}